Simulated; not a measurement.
{"formula": "CaLaBiO", "space_group": "P4/nmm", "property": "band gap", "method": {"name": "HSE06, without phonons or spin–orbit coupling, but for the values that name the coupling", "program": "dft", "known_error": "In our tests HSE06 closed several narrow gaps, of up to 0.3 eV, and an optical one of 0.75 eV. A zero can also be false where the real crystal has a lower symmetry."}, "notes": ["The calculation keeps the crystal's symmetry, so it could miss a gap that needs orbitals or charges to order, or atoms to pair."], "caution": "The crystal's structure or ground state is in some doubt; see the notes after the results.", "values": {"band_gap_eV": 0.0, "band_gap_with_spin_orbit_eV": 0.0}, "structure": {"origin_choice": 2, "cell": {"a": 4.761, "c": 8.972}, "sites": [["Ca", "2c", 0.25, 0.25, 0.3396], ["La", "2a", 0.75, 0.25, 0], ["Bi", "2c", 0.25, 0.25, 0.702], ["O", "2c", 0.25, 0.25, 0.0822]], "relaxed_in": "r²SCAN+rVV10", "starting_structure": "a calculated one from the Alexandria database"}, "ground_state": {"method": "r²SCAN+rVV10", "program": "dft", "energy_above_hull_meV_per_atom": 92, "band_gap_eV": 0.0, "band_gap_with_spin_orbit_eV": 0.0, "magnetic_order": "none"}, "notes_on_the_results": {"notes": ["The valence and conduction bands overlap, by at least 0.21 eV.", "When HSE06 is made self-consistent with spin–orbit coupling, any gap is still under 0.05 eV.", "The remaining notes are on the crystal's structure and ground state.", "The ground state's bands, in r²SCAN+rVV10, touch or overlap only slightly, and that functional can close a real gap.", "Spin–orbit coupling takes the ground state's density of states at the Fermi level from 0.18 to 0.13 per eV per atom."]}, "run_times": {"this_property": ["HSE06 single point with band energies (8 atoms, 64 k-points, bands at 7 k-points): 16 s on 16 vCPUs (AMD EPYC).", "HSE06+SOC single point with band energies (8 atoms, 64 k-points, bands at 2 k-points): 1.7 min on 16 vCPUs (AMD EPYC).", "Together these used 32 vCPU-minutes."]}}